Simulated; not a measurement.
{"subject": "GaN with B on 6.25% of the Ga sites (2.7×10²¹ cm⁻³)", "series": ["Dopants on 6.25% of the Ga sites of GaN (2.7×10²¹ cm⁻³)", "B on Ga in GaN"], "host": {"name": "GaN", "space_group": "P6_3mc", "conventional_vectors_ang": {"a": [1.592, 2.757, 0.0], "b": [1.592, -2.757, 0.0], "c": [0.0, 0.0, -5.184]}, "about": "Its lattice was relaxed beforehand in our DFT code, with r²SCAN.", "conduction_edge_at": "Γ", "valence_edge_at": "Γ"}, "cell": {"about": "One neutral dopant in a periodic cell with the undoped lattice, so the dopants form an ordered array, all of them substitutional, with no pairs, clusters or compensating defects. It doesn't show whether so much can be dissolved, or how much of it would be active in a real sample. In particular, one neutral dopant can't form a negative DX centre by taking another's electron.", "formula": "Ga15N16B", "nearest_dopants_apart_ang": 6.4, "vectors_ang": [[3.184, -5.515, 0.0], [-3.184, -5.515, 0.0], [0.0, 0.0, -10.369]]}, "structure": {"method": "r²SCAN in VASP 6.6.1 (our patched build), on a k-mesh of 4×4×4, shifted off Γ, with our own optimiser. PBEsol first relaxed 6 starts with no symmetry in a cell of 72 atoms: the dopant on its site, with its neighbours moved out or in, with a bond broken in either of two ways, and shaken. r²SCAN then relaxed the lowest few there, each with the symmetry that it nearly had, and the best once more with no symmetry and a bond stretched. The lowest, and up to three others that might be lower at this concentration, were then relaxed in this cell. A form with less symmetry is taken only if it's lower by about 0.03 eV. In r²SCAN, a dopant whose valence differs from the replaced atom's began with a moment, and unless one is given lost it, or was lower without it. A hybrid's own relaxation, which wasn't run, might trap a carrier that this leaves free.", "site": "Ga site, beside 4 N", "point_group": "3m", "keeps_the_site's_symmetry": true, "dopant's_move_ang": 0.05, "bonds_ang": ["N 1.633", "N 1.726", "N 1.726", "N 1.726"], "the_replaced_atom's_bonds_ang": ["N 1.946", "N 1.946", "N 1.946", "N 1.954"], "atoms_near_the_dopant_ang": ["B 0.000 0.000 0.000", "N 0.000 0.000 1.633", "N 0.000 1.624 -0.584", "N -1.406 -0.812 -0.584", "N 1.406 -0.812 -0.584", "Ga 0.000 1.813 2.475", "Ga -1.570 -0.907 2.475", "Ga 1.570 -0.907 2.475", "Ga 0.000 1.797 -2.573", "Ga -1.557 -0.899 -2.573", "Ga 1.557 -0.899 -2.573"]}, "lattice_strain": {"method": "r²SCAN in VASP 6.6.1 (our patched build): the doped cell's stress, less the undoped cell's and corrected for the plane waves' cutoff and the forces left on its atoms, over the host's stiffness. This is the strain that would free the cell, to first order, averaged over the dopant's orientations. It includes the free carriers' own effect. The bands below are at the undoped lattice, and the gap's further change is the undoped host's under this strain, in r²SCAN.", "known_error": "Against measured lattices, for 17 dopants in Si, Ge, diamond, GaAs, GaSb and two oxides, the median error in the strain over the dopants' density was 0.25 Å³, or 9%, with every sign right, which passed our check. In those oxides, Nb's in SrTiO₃ was 1% too large, and Sn's in In₂O₃ 37% too small. It has no layered host.", "mean_linear_strain_percent": -1.1, "by_axis_percent": {"across c": -1.057, "along c": -1.187}, "linear_strain_over_the_dopants'_density_ang3": -4.0, "gap's_further_change_eV": 0.232}, "bands": {"method": "Each method is a self-consistent run in VASP 6.6.1 (our patched build) on the structure above, with a Gaussian smearing of 0.08 eV and no spin–orbit coupling. Our own script unfolds its orbitals by projecting them on the host's Bloch states. A doped cell's band edge is where most of the weight of the host's edge state has gone, so the dopant's own states may lie in the gap beyond it. Where the dopant splits degenerate states, an edge or valley is the mean of those that fold onto one k-point of the cell. Changes are from the same cell with no dopant, and an edge's own shift is against the mean potential at the cores of the host's atoms beyond the dopant's neighbours. A share on an atom is that of the weight within all the atoms' spheres. Carriers count as free where over half of their orbital (or 35%, if that gives a whole number of them) lies on the host's few states nearest the edge, or nearly all on its nearest dozen, and the edge itself holds some. Two filled orbitals that share one such state evenly count as one. The plane waves reach 430 eV, with the PAW files B_GW, Ga_d_GW and N_GW.", "known_error": "For 11 isovalent dopants in tetrahedral hosts and In₂O₃, HSE06's change of gap, with the lattice free, always had the measured sign, and a median error of 0.02 eV, or 18% (15 to 34% in the meta-GGAs). It missed our check on the differences between one host's dopants. In our tests on F in ZnO and Al in Si, a cutoff of 620 eV with finer grids moved the meta-GGAs' change of gap, Fermi level and mass by at most 1%. For Al in 54 atoms of Si, a finer k-mesh moved HSE06's by 3%, 1% and under 1%. The array's shape matters. For 147 dopants in two shapes of cell, scaled to one concentration, r²SCAN's change of gap differed by a median of 0.012 eV (28% of it), and for one in ten by over 0.04 eV, or more than its own size. ", "HSE06, a screened hybrid": {"k_mesh": "3×3×3, through Γ", "spin": "It was run without spin.", "outcome": "It gives no free carriers.", "undoped_gap_eV": 3.199, "gap_change_eV": -0.163, "conduction_edge": {"shift_eV": -0.107, "weight_kept_percent": 94, "on_the_dopant_percent": 3.4}, "valence_edge": {"shift_eV": 0.056, "weight_kept_percent": 94, "on_the_dopant_percent": 0.2}, "gap_between_the_cell's_filled_and_empty_bands_at_the_k_points_run_eV": 3.035, "conduction_band_at_the_level_that_one_electron_for_each_dopant_would_reach": {"slope_over_the_undoped_band's": 0.87, "with_only_the_seven_nearest_put_down_to_the_array": 0.85, "with_the_array's_own_slowing": 0.8, "weight_kept_percent": 74, "on_the_dopant_percent": 5.4, "mostly_in_its_shell": "p", "on_the_replaced_atom_when_undoped_percent": 2.1}}, "r²SCAN, a meta-GGA": {"k_mesh": "6×6×6, shifted off Γ", "spin": "It was run without spin.", "outcome": "It gives no free carriers.", "undoped_gap_eV": 2.327, "gap_change_eV": -0.142, "conduction_edge": {"shift_eV": -0.104, "weight_kept_percent": 95, "on_the_dopant_percent": 3.3}, "valence_edge": {"shift_eV": 0.038, "weight_kept_percent": 94, "on_the_dopant_percent": 0.1}, "gap_between_the_cell's_filled_and_empty_bands_at_the_k_points_run_eV": 2.184, "conduction_band_at_the_level_that_one_electron_for_each_dopant_would_reach": {"slope_over_the_undoped_band's": 0.88, "with_only_the_seven_nearest_put_down_to_the_array": 0.86, "with_the_array's_own_slowing": 0.82, "weight_kept_percent": 77, "on_the_dopant_percent": 4.8, "mostly_in_its_shell": "p", "on_the_replaced_atom_when_undoped_percent": 2.2}}, "TASK, a meta-GGA made for band gaps": {"k_mesh": "6×6×6, shifted off Γ", "spin": "It was run without spin.", "outcome": "It gives no free carriers.", "undoped_gap_eV": 2.987, "gap_change_eV": -0.173, "conduction_edge": {"shift_eV": -0.126, "weight_kept_percent": 94, "on_the_dopant_percent": 3.5}, "valence_edge": {"shift_eV": 0.047, "weight_kept_percent": 94, "on_the_dopant_percent": 0.1}, "gap_between_the_cell's_filled_and_empty_bands_at_the_k_points_run_eV": 2.813, "conduction_band_at_the_level_that_one_electron_for_each_dopant_would_reach": {"slope_over_the_undoped_band's": 0.9, "with_only_the_seven_nearest_put_down_to_the_array": 0.88, "with_the_array's_own_slowing": 0.84, "weight_kept_percent": 80, "on_the_dopant_percent": 4.2, "mostly_in_its_shell": "p", "on_the_replaced_atom_when_undoped_percent": 2.3}}, "LAK, a meta-GGA made for gaps and bonding": {"k_mesh": "6×6×6, shifted off Γ", "spin": "It was run without spin.", "outcome": "It gives no free carriers.", "undoped_gap_eV": 2.704, "gap_change_eV": -0.176, "conduction_edge": {"shift_eV": -0.13, "weight_kept_percent": 94, "on_the_dopant_percent": 3.6}, "valence_edge": {"shift_eV": 0.045, "weight_kept_percent": 94, "on_the_dopant_percent": 0.1}, "gap_between_the_cell's_filled_and_empty_bands_at_the_k_points_run_eV": 2.527, "conduction_band_at_the_level_that_one_electron_for_each_dopant_would_reach": {"slope_over_the_undoped_band's": 0.88, "with_only_the_seven_nearest_put_down_to_the_array": 0.86, "with_the_array's_own_slowing": 0.81, "weight_kept_percent": 76, "on_the_dopant_percent": 5.2, "mostly_in_its_shell": "p", "on_the_replaced_atom_when_undoped_percent": 2.3}}, "agreement": "The methods agree on the number of free carriers. At the undoped lattice the gap narrows in HSE06, r²SCAN, TASK and LAK."}, "run_times": ["PBEsol relaxation of a doped cell in VASP, 6 runs (72 atoms): 429 to 579 s each on 8 vCPUs (AMD EPYC, Intel Xeon).", "r²SCAN relaxation of a doped cell in VASP, 2 runs (72 atoms): 1,590 to 3,176 s each on 32 vCPUs (AMD EPYC).", "r²SCAN relaxation of a doped cell in VASP (32 atoms): 673 s on 16 vCPUs (AMD EPYC).", "r²SCAN stress of the doped cell in VASP (32 atoms): 955 s on 16 vCPUs (AMD EPYC).", "r²SCAN stress of the undoped cell in VASP (32 atoms): 796 s on 16 vCPUs (AMD EPYC).", "r²SCAN bands of the doped cell in VASP (32 atoms): 380 s on 16 vCPUs (Intel Xeon).", "r²SCAN bands of the undoped cell in VASP (32 atoms): 345 s on 16 vCPUs (AMD EPYC).", "TASK bands of the doped cell in VASP (32 atoms): 663 s on 16 vCPUs (AMD EPYC).", "TASK bands of the undoped cell in VASP (32 atoms): 553 s on 16 vCPUs (AMD EPYC).", "LAK bands of the doped cell in VASP (32 atoms): 686 s on 16 vCPUs (AMD EPYC).", "LAK bands of the undoped cell in VASP (32 atoms): 384 s on 16 vCPUs (AMD EPYC).", "HSE06 bands of the doped cell in VASP (32 atoms): 2,306 s on 32 vCPUs (Intel Xeon).", "HSE06 bands of the undoped cell in VASP (32 atoms): 2,737 s on 32 vCPUs (AMD EPYC)."]}